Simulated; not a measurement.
{"material": "amorphous Al₆₂Y₁₅Zr₁₃La₁₀ oxide", "nominal_atomic_percent": {"Al": 24.17, "La": 3.9, "O": 61.01, "Y": 5.85, "Zr": 5.07}, "how_its_cells_were_made": "The learned potential PET-MAD-S 1.6 cooled 6 melts of about 100 atoms (starting temperature 2900 to 3600 K) at 64 to 78 K/ps, with its pressure corrected to DFT's, to 45% of their starting temperature, and then to 300 K in a few ps. VASP, in r²SCAN+rVV10 without spin, then relaxed each glass's atoms and volume at 0 K. Springs kept the hot anions from pairing. So fast a quench leaves more disorder than a real glass has, and the composition may really crystallise or unmix.", "cell": "Number 4 of 6. One cell's values scatter about the glass's.", "atoms_in_the_cell": {"Al": 25, "La": 4, "O": 61, "Y": 5, "Zr": 5}, "structure": {"method": "A learned potential's quench, last relaxed in r²SCAN+rVV10 by our DFT code.", "cubic_cell_side_angstrom": 10.883, "positions_angstrom": {"Al": [[5.07, 7.91, 10.73], [4.81, 4.25, 3.99], [9.32, 3.91, 2.49], [8.27, 10.76, 9.72], [4.64, 10.11, 3.36], [2.25, 1.65, 10.82], [4.82, 10.33, 6.22], [2.24, 3.81, 5.79], [5.43, 9.88, 8.95], [9.06, 1.25, 1.03], [5.37, 7.37, 4.11], [8.26, 7.94, 0.38], [8.25, 3.26, 5.18], [1.96, 10.52, 2.21], [10.31, 7.94, 9.85], [3.83, 3.7, 0.97], [3.22, 6.35, 2.14], [4.12, 5.62, 9.58], [0.34, 10.44, 10.37], [4.05, 6.09, 6.47], [6.26, 4.74, 8.26], [7.64, 5.84, 4.02], [0.4, 4.89, 4.29], [2.57, 2.37, 3.2], [5.83, 1.78, 4.55]], "La": [[0.51, 4.57, 10.85], [9.83, 5.87, 7.2], [7.81, 9.77, 3.66], [10.8, 7.47, 2.18]], "O": [[6.43, 3.49, 4.59], [3.82, 4.67, 2.47], [9.46, 0.48, 2.54], [5.87, 5.73, 3.57], [8.93, 0.34, 8.03], [1.49, 0.96, 3.35], [9.4, 2.97, 1.05], [8.74, 2.97, 6.89], [4.19, 2.49, 3.92], [3.85, 1.49, 10.15], [6.21, 2.99, 7.99], [7.62, 1.43, 5.16], [1.11, 2.42, 9.81], [3.13, 4.48, 10.44], [5.22, 1.21, 6.19], [10.73, 4.9, 2.62], [3.8, 9.8, 4.89], [1.46, 9.1, 3.07], [2.54, 2.59, 1.43], [1.51, 0.22, 0.6], [1.22, 9.22, 6.31], [7.36, 5.87, 7.5], [8.08, 5.15, 2.43], [8.68, 8.46, 1.97], [2.39, 2.71, 7.1], [0.6, 4.5, 6.08], [4.47, 5.14, 7.87], [0.39, 7.3, 8.58], [0.0, 1.09, 6.19], [2.69, 7.13, 6.6], [9.06, 8.34, 7.01], [10.45, 4.44, 8.83], [5.89, 0.5, 3.29], [9.82, 10.1, 4.86], [0.41, 8.82, 0.11], [5.65, 8.75, 3.08], [6.7, 7.33, 0.24], [5.27, 7.16, 5.87], [6.58, 0.32, 8.9], [6.15, 8.38, 8.52], [3.73, 4.73, 5.38], [5.46, 3.12, 1.09], [7.46, 7.47, 4.61], [9.82, 0.57, 10.47], [8.79, 5.01, 5.03], [3.8, 7.35, 9.5], [0.72, 6.67, 4.44], [5.03, 9.66, 10.65], [5.81, 5.11, 9.92], [4.49, 6.74, 1.04], [3.67, 10.74, 2.08], [9.51, 2.85, 3.93], [6.48, 9.76, 6.08], [9.57, 6.72, 0.01], [3.56, 7.17, 3.7], [8.78, 9.02, 9.91], [1.65, 3.53, 4.12], [1.71, 6.31, 1.32], [0.68, 10.21, 8.67], [7.53, 0.54, 0.45], [4.09, 10.26, 7.84]], "Y": [[6.3, 5.33, 1.16], [0.13, 2.57, 7.85], [5.41, 0.86, 0.82], [4.17, 2.04, 8.07], [2.21, 8.5, 8.26]], "Zr": [[7.06, 7.89, 6.84], [7.4, 1.44, 7.2], [2.06, 8.14, 4.84], [10.33, 10.02, 6.87], [10.5, 1.01, 4.21]]}}, "density": {"method": "The volume that VASP's r²SCAN+rVV10 gave after the learned potential's quench.", "known_error": "It was 4% from the measured density (root mean square) in 45 oxide glasses and dense films.", "g_per_cm3": 4.0}, "thermal_conductivity": {"method": "Calculated by the harmonic theory of Allen and Feldman, in r²SCAN+rVV10 without spin, by our plane-wave PAW DFT code. That relaxed the cell's atoms again at its volume, to 0.003 eV/Å, and found its force constants by perturbation theory, at 500 eV and Γ. They were interpolated to 4×4×4 wavevectors, with the long-ranged forces of the Born charges. A mode's diffusivity sums its couplings to the others by the heat flux, and we gave that sum's delta function a Gaussian's standard deviation of 1.3 meV, which is four spacings of the lower half of the modes. The modes have Bose–Einstein statistics, and the structure is frozen at every temperature. Anharmonicity, the long free paths of sound waves, any electrons' heat and a film's interfaces are left out.", "known_error": "It usually reads low, and it failed its check on films. For about 55 bulk oxide glasses at room temperature, it gave a median 0.8 of the measured value, and 0.65 to 1.1 for eight in ten. About a quarter of those were measured as diffusivities, which we multiplied by our own heat capacities. For 19 oxide and nitride films the median was 0.8 too, but that range was 0.5 to 1.6, and it predicted the changes between one laboratory's films no better than assuming none. In–Zn and In–Ga–Zn oxides read 0.45 to 0.75, and no oxide of Hf or Zr could be checked. Other temperatures are nearly unchecked, and the cold values can be much lower still, as Si₃N₄'s was at 100 K.", "cautions": ["Some of these results are doubtful; see the notes after them."], "at_300_k_w_per_m_k": 0.967, "along_x_y_and_z_at_300_k_w_per_m_k": [0.902, 0.999, 0.999], "by_temperature_w_per_m_k": {"100 K": 0.458, "150 K": 0.651, "200 K": 0.791, "250 K": 0.892, "300 K": 0.967, "400 K": 1.06, "500 K": 1.12, "600 K": 1.15}, "notes_on_the_results": {"cautions": ["In this cell, some interpolated modes away from Γ are imaginary, and are left out."]}}, "dielectric_response": {"method": "Perturbation theory in r²SCAN+rVV10 by our DFT code, on a shifted 2×2×2 mesh, with the ions' part from the harmonic modes at Γ. One soft mode can dominate that part in a cell.", "known_error": "These weren't themselves checked against measurements. In 356 oxide cells both constants were a median 2% above those of a method in VASP, whose static constant erred by about 25% against measured oxides. That one was 1.6 to 1.8 times too high for five of nine films with much La or Zr, and only 0.4 to 0.6 of the four highest measured constants, those of Nb₂O₅, SrTa₂O₆, LaLuO₃ and a bismuth borate.", "electronic_dielectric_constant": 3.24, "static_dielectric_constant": 13.5, "mean_born_charges_e": {"Al": 2.72, "La": 3.97, "O": -2.06, "Y": 3.74, "Zr": 4.65}}, "run_times": ["r²SCAN+rVV10 relaxation, perturbation theory with a field and Allen–Feldman sums in our DFT code (100 atoms): 471 s on 16 vCPUs (AMD EPYC)."]}